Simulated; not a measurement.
{"formula": "CoGa2S4", "space_group": "I-4", "property": "band gap and magnetic moments under pressure", "method": {"name": "r²SCAN, from cells of slightly less and more volume with the shape and atoms relaxed, at 0 K", "program": "dft", "known_error": "In our tests of r²SCAN on nine mostly stiff crystals without moments, the gap's dE/d ln V was on average 1.0 eV from the measured one and its dE/dP 7 meV per GPa, though a soft crystal's error per GPa can be many times that, and those tests say nothing of a magnet's slopes."}, "notes": ["The remaining notes are on the crystal's structure and ground state.", "r²SCAN can choose the wrong magnetic order, or give one to a crystal that really has none."], "caution": "Some of these results are doubtful; see the notes after them.", "values": {"gap_slope_with_pressure_meV_per_GPa": -16.6, "gap_slope_with_log_volume_eV": 0.84, "least_direct_gap_slope_with_log_volume_eV": null, "log_moment_slope_with_log_volume": 0.1, "hydrostatic_bulk_modulus_GPa": 50.6}, "structure": {"cell": {"a": 5.275, "c": 10.401}, "sites": [["Co", "2a", 0, 0, 0], ["Ga", "2b", 0, 0, 0.5], ["Ga", "2c", 0, 0.5, 0.25], ["S", "8g", 0.2452, 0.2546, 0.872]], "relaxed_in": "r²SCAN", "starting_structure": "a calculated one from the Materials Project"}, "ground_state": {"method": "r²SCAN", "program": "dft", "energy_above_hull_meV_per_atom": 0, "band_gap_eV": 1.6, "magnetic_order": "antiferromagnetic"}, "notes_on_the_results": {"notes": ["With 2% less and more volume (steps of 0.02 in ln V), and the shape and atoms relaxed, in the same magnetic order, the pressure changes by +1.05 and −0.97 GPa, which is a bulk modulus of 50.6 GPa. Each 1% of volume changes a by 0.36% and c by 0.27%.", "The r²SCAN gap changes by −18 meV when squeezed and by +16 meV when stretched, so dE/d ln V is 0.84 eV and dE/dP is −16.6 meV per GPa.", "The least direct gap changes by −33 meV when squeezed and by +21 meV when stretched. Those make no single slope. The squeezed side alone gives a dE/d ln V of 1.67 eV and the stretched side 1.07, and neither counts as a result.", "The integral of the spin density's size, which is 0.42 μB per atom, changes by −0.21% when squeezed and by +0.20% when stretched, so d ln m/d ln V is 0.10.", "A slope of under 1 eV in the volume is within the method's error, so even its sign is unsure.", "The remaining notes are on the crystal's structure and ground state.", "Without a U, the gap in r²SCAN of a compound with moments on an open d shell can be several times too narrow."]}, "run_times": {"this_property": ["r²SCAN relaxation in a fixed cell, 9 runs (14 atoms, 140 k-points, spin-polarised): from 34 s to 65 s (both of those: 4 steps) on 16 vCPUs, summing to 7.5 min.", "r²SCAN single point with band energies, 3 runs (14 atoms, 140 k-points, bands at 57 k-points, spin-polarised): 41 s to 2.2 min each on 16 vCPUs (AMD EPYC), summing to 5.0 min.", "Together these used 3.3 vCPU-hours."]}}